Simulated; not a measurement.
{"series": "Core levels of the products of the adsorption of the hydrogen halides on bare GaN(10-10)", "what_changes": "the halogen", "about": "These values are gathered from the members' own records, and the series may have further members that aren't given here. A pair of members is compared in the methods that have both. The methods disagree on it if two put it in opposite orders, each by more than any stated margin, and it's otherwise too close to tell if one is within that margin. Signs are counted likewise. A percentage is null where the mean size is within the margin. Agreement between methods doesn't show that they're right.", "quantities": [{"quantity": "shift of the named atom's line from the free molecule's, in eV", "methods_and_checks": ["Plane-wave PAW DFT in VASP 6.6.1, as the difference of total energies with and without a core hole, corrected on a surface for the hole's periodic images. Each functional takes the same structure, which r²SCAN+rVV10 in our DFT code relaxed, mostly from a learned potential's proposal. Each element's binding energies are tied to one measured line, so the functionals' agreement on their size shows little, and it's their changes between members that test them. The runs have a frozen core, and on our test molecules r²SCAN's 2p shifts of Al, Si, P and S were on average 6 to 7% larger than all-electron PySCF's, by up to 0.6 eV, and some metals' were off by as large a share or more. A small shift whose initial- and final-state parts nearly cancel can be off by a larger one. A member with unlike atoms of an element gives the sort that its note names. Unless the quantity names an element, that atom can be of another element from one member to the next, as the one that binds comes first. Outside metals each face has its own zero, its vacuum level, so a change of binding energy between faces includes that of their potentials, and spectra wouldn't show it as it stands. Members can differ in their site and coverage, and their own records have the known errors."], "members": [{"member": "HF", "note": "1s of F, bonded to Ga of the surface; counted from free HF's F bonded to H; its sort is unchecked against measurements", "r²SCAN": -5.64, "HSE06": -5.74, "PBEsol": -5.56}, {"member": "HCl", "note": "2p3/2 of Cl, bonded to Ga of the surface; counted from free HCl's Cl bonded to H; its sort is unchecked against measurements", "r²SCAN": -4.04, "HSE06": -4.08, "PBEsol": -3.98}, {"member": "HBr", "note": "3d5/2 of Br, bonded to Ga of the surface; counted from free HBr's Br bonded to H; its sort is unchecked against measurements", "r²SCAN": -3.66, "HSE06": -3.7, "PBEsol": -3.6}], "agreement": {"margin": 0.1, "all methods": {"on_each_member's_sign": {"agree": 3, "disagree": 0}, "on_each_pair's_order": {"agree": 3, "disagree": 0}}, "HSE06 against r²SCAN": {"on_each_member's_sign": {"agree": 3, "disagree": 0}, "on_each_pair's_order": {"agree": 3, "disagree": 0}, "mean_difference": -0.06, "mean_absolute_difference_as_percent_of_the_mean_size": 1.3, "mean_absolute_difference_in_changes_between_members_as_percent_of_their_mean_size": 3.0}, "PBEsol against r²SCAN": {"on_each_member's_sign": {"agree": 3, "disagree": 0}, "on_each_pair's_order": {"agree": 3, "disagree": 0}, "mean_difference": 0.0667, "mean_absolute_difference_as_percent_of_the_mean_size": 1.5, "mean_absolute_difference_in_changes_between_members_as_percent_of_their_mean_size": 1.0}}}, {"quantity": "shift from the substrate's own line, of a surface atom that the species has changed, in eV", "methods_and_checks": ["Plane-wave PAW DFT in VASP 6.6.1, as the difference of total energies with and without a core hole, corrected on a surface for the hole's periodic images. Each functional takes the same structure, which r²SCAN+rVV10 in our DFT code relaxed, mostly from a learned potential's proposal. Each element's binding energies are tied to one measured line, so the functionals' agreement on their size shows little, and it's their changes between members that test them. The runs have a frozen core, and on our test molecules r²SCAN's 2p shifts of Al, Si, P and S were on average 6 to 7% larger than all-electron PySCF's, by up to 0.6 eV, and some metals' were off by as large a share or more. A small shift whose initial- and final-state parts nearly cancel can be off by a larger one. A member with unlike atoms of an element gives the sort that its note names. Unless the quantity names an element, that atom can be of another element from one member to the next, as the one that binds comes first. Outside metals each face has its own zero, its vacuum level, so a change of binding energy between faces includes that of their potentials, and spectra wouldn't show it as it stands. Members can differ in their site and coverage, and their own records have the known errors."], "members": [{"member": "HF", "note": "2p3/2 of surface Ga bonded to 3 N, and to F of the species; its sort is unchecked against measurements", "r²SCAN": 0.4, "HSE06": 0.45, "PBEsol": 0.36}, {"member": "HCl", "note": "2p3/2 of surface Ga bonded to 3 N, and to Cl of the species; its sort is unchecked against measurements", "r²SCAN": 0.58, "HSE06": 0.62, "PBEsol": 0.54}, {"member": "HBr", "note": "2p3/2 of surface Ga bonded to 3 N, and to Br of the species; its sort is unchecked against measurements", "r²SCAN": 0.59, "HSE06": 0.63, "PBEsol": 0.55}], "agreement": {"margin": 0.1, "all methods": {"on_each_member's_sign": {"agree": 3, "disagree": 0}, "on_each_pair's_order": {"agree": 2, "disagree": 0, "too_close_to_tell": 1}}, "HSE06 against r²SCAN": {"on_each_member's_sign": {"agree": 3, "disagree": 0}, "on_each_pair's_order": {"agree": 2, "disagree": 0, "too_close_to_tell": 1}, "mean_difference": 0.0433, "mean_absolute_difference_as_percent_of_the_mean_size": 8.3, "mean_absolute_difference_in_changes_between_members_as_percent_of_their_mean_size": 5.3}, "PBEsol against r²SCAN": {"on_each_member's_sign": {"agree": 3, "disagree": 0}, "on_each_pair's_order": {"agree": 2, "disagree": 0, "too_close_to_tell": 1}, "mean_difference": -0.04, "mean_absolute_difference_as_percent_of_the_mean_size": 7.6, "mean_absolute_difference_in_changes_between_members_as_percent_of_their_mean_size": 0.0}}}]}